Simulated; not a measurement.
{"formula": "Cu3PtO6", "space_group": "P1", "property": "altermagnetism and spin splitting", "method": {"name": "r²SCAN+U (U = 3 eV on Cu)", "program": "dft", "known_error": "Its classing of a given order agreed with a second analysis for all 137 antiferromagnets in our tests, so it is as sure as the calculated order and structure."}, "notes": ["These values belong to the calculated collinear order, which may well not be the real one, and another order would have others.", "The values leave out spin–orbit coupling.", "The remaining notes are on the crystal's structure and ground state.", "r²SCAN+U can choose the wrong magnetic order, or give one to a crystal that really has none.", "With a U, an order of the d orbitals can distort a crystal far more than it really does."], "caution": "The crystal's structure or ground state is in some doubt; see the notes after the results.", "structure": {"cell": {"a": 4.984, "b": 5.082, "c": 5.289, "alpha": 62.71, "beta": 89.05, "gamma": 61.84}, "sites": [["Cu", "1a", 0, 0, 0], ["Cu", "1a", 0.2034, 0.591, 0.6034], ["Cu", "1a", 0.724, 0.5553, 0.1443], ["Pt", "1a", 0.5172, 0.9666, 0.5387], ["O", "1a", 0.1286, 0.0646, 0.3224], ["O", "1a", 0.2856, 0.1154, 0.8015], ["O", "1a", 0.4279, 0.4491, 0.3285], ["O", "1a", 0.591, 0.4959, 0.8108], ["O", "1a", 0.8067, 0.7837, 0.3171], ["O", "1a", 0.9111, 0.7759, 0.8218]], "relaxed_in": "r²SCAN+U (U = 3 eV on Cu)", "starting_structure": "a calculated one from the Alexandria database"}, "values": {"is_altermagnet": false, "largest_spin_moment_within_a_sphere_μB": 0.9}, "ground_state": {"method": "r²SCAN+U", "program": "dft", "energy_above_hull_meV_per_atom": 102, "magnetic_order": "antiferromagnetic", "kind_of_order_is_decided_in_this_method": false}, "notes_on_the_results": {"notes": ["In the calculated order, spins are parallel out to 2.95 Å, and opposed in all of the Cu1–Cu3 pairs at 2.98 Å and in none at 3.09 Å. An element's sites are numbered as they come in the structure. The real crystal's pattern can be another.", "It isn't an altermagnet, since a translation takes one spin's atoms to the other's, which makes the two spins' bands the same at every k-point. None of the orders that were searched is one.", "The remaining notes are on the crystal's structure and ground state.", "The crystal's relaxation began in space group R3 with 10 atoms in the primitive cell, and didn't keep that symmetry.", "The magnetic order is undecided, since the lowest states are too close to rank with confidence.", "Against the structure on which the magnetic orders were first compared, the lowest one's relaxation strains the crystal by up to 4.9% and shifts atoms by up to 0.11 Å.", "The crystal comes out as a metal with its U, which suits insulators: a U favours moments, and an order of charges or orbitals that would open a gap can be missed.", "Spin–orbit coupling takes the ground state's density of states at the Fermi level from 0.15 to 0.22 per eV per atom."]}}